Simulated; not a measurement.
{"material": "amorphous SiO₂/largely crystalline HfO₂ with an oxide layer of 50% Ba and 50% Ca", "family": "dipole layers between amorphous silica and largely crystalline hafnia", "design": {"dopant": "Ca", "codopant": "Ba", "share": 50}, "added_cations_1e14_per_cm2": {"Ba": 3.63, "Ca": 3.63}, "method": "Learned potentials made this structure. NEP89 quenched the two films, and PET-MAD relaxed them, and then, with every mass set to 25 u, melted the middle of the stack at 5000 K, held it at 3200 K for 4.5 ps, cooled it to 1400 K in 9 ps and then to 100 K, and relaxed it. r²SCAN at 500 eV (PAW, Γ point, dipole correction) then relaxed it for up to 12 steps, towards 0.12 eV/Å. Atoms tagged 0 stayed where the potentials put them, and those tagged 2 moved as one body. The undoped stacks' and crystalline oxides' values were calculated beforehand in the DFT code, with the same PAW files. A threshold shift is the vacuum step of a blank, which is the same stack with a layer of HfO₂, less this stack's.", "check_against_measurements": "This method missed its check: for six elements, differences between mean shifts were 0.32 V off, where 0.25 was allowed and predicting no change gives 0.44. That supports a large change's direction, and not its size. The other quantities are unchecked. No measured shift was compared for Ba. No measured shift was compared for Ca.", "limits": "There is no silicon channel, gate metal or fixed charge, and the layer was put at the interface by hand. The potentials have no explicit long-range electrostatics. PET-MAD's energies favour large dipoles more than r²SCAN's do, so it probably exaggerates differences between layers. The slab's free faces can set its gap. The melt's height is fixed by an assumed volume for each oxide, which the added thickness mostly repeats.", "note": "This is one small glass. Its step scatters from glass to glass by 0.6 to 1.2 V, depending on the layer, so only the mean of many is a prediction. A state's shares are as the DFT code divides it among the atoms, and another division would give other shares.", "zero_of_the_shifts": "The blank only adds HfO₂ to HfO₂, which should shift nothing, yet its vacuum step lies 0.26 ± 0.05 V from that of the stack with no layer, for an unknown cause. So the zero of these shifts is unsure by about that much, and those from the blank were mostly more negative than the measured ones.", "threshold_shift_of_all_cells_V": {"mean": -1.093, "standard_error": 0.077, "cells": 128, "mean_from_the_stack_with_no_layer": -0.828}, "r2SCAN": {"vacuum_step_hafnia_less_silica_eV": 0.523, "slab_gap_eV": 3.499, "highest_filled_state_shares": {"O": 0.93, "Si": 0.0, "Hf": 0.03, "Ba": 0.04, "Ca": 0.0}, "lowest_empty_state_shares": {"O": 0.66, "Si": 0.21, "Hf": 0.01, "Ba": 0.07, "Ca": 0.05}, "threshold_shift_V": -2.314, "largest_force_left_eV_per_angstrom": 0.117, "dopants": {"Ba": {"effective_coordination_number": 5.22, "oxygen_bond_angstrom": 2.679, "share_of_its_oxygens_on_Si": 0.19, "share_of_its_oxygens_on_Hf": 0.75}, "Ca": {"effective_coordination_number": 4.16, "oxygen_bond_angstrom": 2.265, "share_of_its_oxygens_on_Si": 0.46, "share_of_its_oxygens_on_Hf": 0.46}}, "Si_O_Si_bridges": 45, "oxygens_on_one_Si": 6, "O_O_bonds": 0}, "structure_from_the_learned_potentials": {"cell_angstrom": [10.5, 10.5, 29.0], "elements": "O O Si O Si O Si O O O O Si O Si O O Si O O O O O O Si O O O O Si O O O Si Si Si O O Si O O Si O Si O O Si Si O O Si O Si Si O Si Si O O O O O O O O O O O Si O O Si Si Hf O O Hf O Hf Hf O O O O O O Hf O Hf O O O O O Hf Hf O Hf Hf O O Hf Hf O O Hf Hf Hf O O Hf O Hf O O O O O O Hf Hf O O O Hf O Hf O O O O O O O O O O O O Hf O O O Hf Hf O Ba O Ca Ba O Ca O Ba Ca O O Ba Ca O O", "tags": "1110001100010010101011111100111101111010010011000101000010111001101101012222221122122222112122221221112112112121112222121212112111211111211211211111111111111111", "positions_angstrom": [[4.458, 1.956, 13.088], [3.331, 5.519, 9.851], [0.457, 6.119, 10.771], [10.055, 2.446, 8.91], [4.059, 4.326, 5.96], [10.076, 6.903, 7.752], [3.22, 6.246, 11.276], [6.504, 0.782, 11.732], [9.13, 8.247, 5.873], [6.52, 6.773, 7.715], [8.006, 0.011, 5.805], [4.273, 8.943, 10.566], [5.602, 4.932, 5.894], [1.937, 6.441, 5.652], [1.024, 7.255, 9.725], [5.473, 0.71, 6.542], [6.018, 5.378, 11.902], [7.048, 4.171, 7.947], [9.726, 6.773, 11.608], [9.766, 10.467, 7.658], [8.49, 0.522, 10.069], [5.574, 8.21, 9.913], [3.537, 9.745, 9.369], [3.956, 0.816, 9.23], [4.776, 3.393, 9.283], [8.398, 8.811, 12.318], [3.003, 5.303, 5.114], [2.064, 6.485, 7.277], [6.92, 1.16, 10.284], [7.189, 2.772, 10.155], [2.018, 3.357, 9.288], [4.474, 5.836, 12.198], [3.913, 1.186, 6.387], [8.199, 7.496, 11.464], [6.339, 3.869, 9.382], [4.313, 9.928, 11.885], [1.698, 5.951, 11.854], [9.46, 9.825, 6.168], [6.289, 5.197, 10.311], [7.665, 1.368, 8.0], [1.809, 9.397, 5.91], [7.996, 7.64, 9.835], [6.841, 5.403, 6.892], [6.835, 9.361, 7.919], [7.12, 6.534, 12.272], [0.558, 3.17, 9.964], [6.793, 7.977, 8.774], [0.389, 10.054, 5.384], [3.007, 0.001, 5.677], [3.689, 0.933, 12.101], [3.948, 2.685, 5.668], [3.377, 4.164, 8.978], [1.074, 7.456, 8.113], [0.328, 6.162, 5.347], [9.141, 1.09, 8.674], [9.542, 6.713, 6.225], [0.84, 2.834, 13.984], [3.537, 4.511, 7.441], [3.431, 1.525, 10.603], [2.184, 0.767, 12.764], [0.009, 4.7, 10.185], [3.166, 1.264, 7.832], [1.465, 8.93, 7.472], [0.58, 2.36, 11.356], [3.243, 7.835, 11.127], [2.218, 7.992, 5.148], [5.592, 0.808, 9.308], [5.669, 2.864, 13.782], [8.254, 5.712, 6.112], [10.164, 0.572, 13.216], [6.946, 0.243, 7.048], [0.787, 1.701, 12.864], [9.905, 8.856, 23.449], [2.902, 2.359, 21.88], [8.151, 4.763, 23.875], [8.154, 0.949, 22.36], [9.9, 2.361, 21.877], [4.653, 0.949, 22.363], [4.661, 5.203, 18.672], [8.118, 1.211, 20.158], [2.902, 7.607, 21.863], [1.154, 10.001, 23.881], [6.364, 1.332, 18.158], [8.157, 10.005, 23.881], [9.904, 5.08, 22.061], [6.404, 8.858, 23.453], [6.402, 10.334, 22.071], [1.155, 6.195, 22.343], [9.994, 9.268, 18.02], [9.933, 4.005, 18.144], [4.65, 10.004, 23.886], [8.054, 10.302, 16.281], [9.909, 7.607, 21.861], [2.904, 3.612, 23.461], [6.403, 3.616, 23.456], [8.151, 2.319, 23.832], [2.908, 2.654, 19.774], [9.902, 3.613, 23.459], [9.905, 10.334, 22.065], [6.293, 9.25, 18.112], [4.687, 10.441, 18.689], [8.219, 5.19, 18.399], [4.655, 2.317, 23.837], [6.339, 6.559, 18.176], [6.441, 7.869, 19.739], [1.154, 0.948, 22.359], [9.921, 2.613, 19.709], [1.172, 6.474, 20.126], [1.153, 7.559, 23.819], [9.935, 7.894, 19.676], [1.154, 4.757, 23.877], [1.143, 5.207, 18.356], [3.021, 4.032, 18.156], [4.685, 8.992, 20.1], [6.404, 5.08, 22.055], [8.156, 7.565, 23.814], [6.399, 2.36, 21.876], [2.905, 5.077, 22.063], [2.905, 7.876, 19.759], [8.154, 6.198, 22.341], [1.309, 5.345, 16.351], [4.655, 4.762, 23.877], [8.123, 6.479, 20.16], [2.903, 8.856, 23.451], [1.179, 1.234, 20.162], [8.177, 10.486, 18.31], [1.149, 2.314, 23.834], [4.671, 6.463, 20.235], [1.185, 8.998, 19.884], [8.166, 3.73, 19.901], [6.405, 7.61, 21.862], [3.072, 1.317, 18.27], [1.183, 3.737, 19.888], [4.658, 3.752, 20.098], [1.52, 0.125, 16.428], [9.89, 1.276, 18.181], [4.657, 7.564, 23.814], [8.173, 8.996, 19.782], [6.439, 2.611, 19.78], [2.903, 10.332, 22.067], [5.019, 3.445, 15.142], [4.718, 1.207, 20.259], [4.654, 6.196, 22.342], [1.206, 0.014, 18.406], [6.312, 4.028, 18.217], [7.448, 7.761, 16.096], [6.2, 4.044, 12.752], [0.171, 8.91, 12.622], [10.043, 5.068, 14.719], [8.061, 5.114, 16.363], [7.865, 0.34, 13.238], [7.0, 2.091, 14.253], [2.101, 7.876, 16.048], [10.122, 10.322, 15.539], [3.046, 9.267, 18.18], [3.02, 6.565, 18.214], [2.671, 2.633, 15.864], [6.896, 2.904, 16.351], [0.037, 8.242, 14.656], [9.866, 6.555, 18.179]]}, "structure_after_r2SCAN": {"cell_angstrom": [10.5, 10.5, 29.0], "elements": "O O Si O Si O Si O O O O Si O Si O O Si O O O O O O Si O O O O Si O O O Si Si Si O O Si O O Si O Si O O Si Si O O Si O Si Si O Si Si O O O O O O O O O O O Si O O Si Si Hf O O Hf O Hf Hf O O O O O O Hf O Hf O O O O O Hf Hf O Hf Hf O O Hf Hf O O Hf Hf Hf O O Hf O Hf O O O O O O Hf Hf O O O Hf O Hf O O O O O O O O O O O O Hf O O O Hf Hf O Ba O Ca Ba O Ca O Ba Ca O O Ba Ca O O", "tags": "1110001100010010101011111100111101111010010011000101000010111001101101012222221122122222112122221221112112112121112222121212112111211111211211211111111111111111", "positions_angstrom": [[4.616, 1.93, 13.114], [3.372, 5.496, 9.829], [0.48, 6.093, 10.726], [10.055, 2.446, 8.91], [4.059, 4.326, 5.96], [10.076, 6.903, 7.752], [3.247, 6.234, 11.245], [6.619, 0.638, 11.792], [9.13, 8.247, 5.873], [6.52, 6.773, 7.715], [8.006, 0.011, 5.805], [4.285, 8.932, 10.551], [5.602, 4.932, 5.894], [1.937, 6.441, 5.652], [1.044, 7.268, 9.72], [5.473, 0.71, 6.542], [6.044, 5.4, 11.826], [7.048, 4.171, 7.947], [9.738, 6.696, 11.549], [9.766, 10.467, 7.658], [8.526, 0.501, 10.057], [5.546, 8.166, 9.871], [3.534, 9.76, 9.378], [4.006, 0.819, 9.233], [4.8, 3.342, 9.233], [8.542, 8.744, 12.366], [3.003, 5.303, 5.114], [2.064, 6.485, 7.277], [6.961, 1.103, 10.355], [7.173, 2.726, 10.179], [2.057, 3.318, 9.24], [4.499, 5.852, 12.18], [3.913, 1.186, 6.387], [8.252, 7.491, 11.454], [6.356, 3.831, 9.378], [4.387, 9.896, 11.87], [1.726, 5.897, 11.804], [9.46, 9.825, 6.168], [6.273, 5.203, 10.232], [7.665, 1.368, 8.0], [1.809, 9.397, 5.91], [8.011, 7.696, 9.832], [6.841, 5.403, 6.892], [6.835, 9.361, 7.919], [7.12, 6.561, 12.194], [0.6, 3.164, 9.918], [6.793, 7.977, 8.774], [0.389, 10.054, 5.384], [3.007, 0.001, 5.677], [3.836, 0.93, 12.102], [3.948, 2.685, 5.668], [3.41, 4.134, 8.969], [1.074, 7.456, 8.113], [0.328, 6.162, 5.347], [9.141, 1.09, 8.674], [9.542, 6.713, 6.225], [0.995, 2.683, 13.989], [3.537, 4.511, 7.441], [3.553, 1.551, 10.615], [2.322, 0.753, 12.697], [0.059, 4.698, 10.082], [3.166, 1.264, 7.832], [1.465, 8.93, 7.472], [0.689, 2.408, 11.322], [3.24, 7.828, 11.111], [2.218, 7.992, 5.148], [5.639, 0.75, 9.343], [5.902, 2.869, 13.681], [8.254, 5.712, 6.112], [10.321, 0.505, 13.015], [6.946, 0.243, 7.048], [0.923, 1.661, 12.774], [10.69, 8.932, 23.111], [3.686, 2.434, 21.542], [8.935, 4.838, 23.538], [8.938, 1.024, 22.023], [10.684, 2.436, 21.54], [5.437, 1.024, 22.026], [5.421, 5.274, 18.344], [8.9, 1.277, 19.799], [3.686, 7.682, 21.526], [1.938, 10.076, 23.543], [7.114, 1.419, 17.837], [8.941, 10.08, 23.544], [10.688, 5.155, 21.723], [7.188, 8.933, 23.115], [7.186, 10.409, 21.734], [1.939, 6.27, 22.006], [10.687, 9.334, 17.653], [10.715, 4.074, 17.822], [5.434, 10.08, 23.549], [8.697, 10.506, 15.922], [10.693, 7.682, 21.523], [3.688, 3.688, 23.124], [7.187, 3.691, 23.119], [8.936, 2.394, 23.495], [3.676, 2.72, 19.459], [10.686, 3.688, 23.122], [10.689, 10.409, 21.727], [7.083, 9.336, 17.803], [5.452, 10.508, 18.355], [8.967, 5.227, 18.105], [5.439, 2.392, 23.499], [7.133, 6.622, 17.856], [7.206, 7.941, 19.405], [1.938, 1.023, 22.022], [10.701, 2.67, 19.372], [1.932, 6.548, 19.777], [1.938, 7.634, 23.482], [10.676, 7.952, 19.334], [1.938, 4.832, 23.539], [1.921, 5.272, 18.067], [3.758, 4.103, 17.87], [5.454, 9.078, 19.766], [7.188, 5.156, 21.718], [8.94, 7.64, 23.477], [7.183, 2.435, 21.539], [3.69, 5.152, 21.725], [3.686, 7.945, 19.42], [8.938, 6.273, 22.004], [2.076, 5.386, 16.043], [5.439, 4.837, 23.54], [8.918, 6.551, 19.822], [3.687, 8.931, 23.114], [1.943, 1.297, 19.827], [8.903, 10.579, 18.012], [1.933, 2.389, 23.496], [5.441, 6.55, 19.888], [1.934, 9.052, 19.513], [8.942, 3.786, 19.585], [7.19, 7.685, 21.525], [3.802, 1.372, 17.949], [1.943, 3.805, 19.588], [5.419, 3.841, 19.78], [2.278, 0.106, 16.107], [10.684, 1.344, 17.808], [5.441, 7.639, 23.477], [8.939, 9.074, 19.468], [7.19, 2.687, 19.464], [3.688, 10.407, 21.73], [5.427, 3.52, 15.064], [5.484, 1.29, 19.915], [5.438, 6.271, 22.004], [1.976, 0.06, 18.095], [7.072, 4.099, 17.928], [8.599, 7.831, 15.867], [6.246, 4.022, 12.567], [0.352, 8.877, 12.48], [10.704, 5.094, 14.555], [8.753, 5.074, 16.067], [8.074, 0.25, 13.39], [7.282, 2.146, 14.006], [2.78, 7.949, 15.724], [10.799, 10.523, 15.341], [3.821, 9.323, 17.846], [3.782, 6.637, 17.872], [3.114, 2.691, 15.694], [7.531, 2.994, 16.052], [0.458, 8.269, 14.494], [10.594, 6.637, 17.796]]}, "run_times": ["melt and quench of 2 cells with the learned potential PET-MAD, 64 runs (160 atoms): 1,966 to 6,242 s each on 4 vCPUs (AMD EPYC, Intel Xeon).", "r²SCAN relaxation, 128 runs (160 atoms): 118 to 1,112 s each on 16 vCPUs (AMD EPYC, Intel Xeon).", "HSE06 single point, 4 runs (160 atoms): 519 to 1,405 s each on 16 vCPUs (AMD EPYC, Intel Xeon)."]}